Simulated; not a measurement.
{"formula": "TiV4Ir5", "space_group": "Pmma", "property": "relaxed structure and formation energy", "method": {"name": "r²SCAN", "program": "dft", "known_error": "On magnetic metals in our tests, it missed measured formation enthalpies by 0.08 eV per atom and volumes by 2% on average. Its competing phases and elements may have used any of our builds. Put on one zero, their energies agreed within 0.13 meV per atom in nine of ten, but about one magnetic run in fifty ended in another state."}, "notes": ["A learned potential took the relaxation's first steps, and DFT finished it. No distortion of lower symmetry was looked for, except any that an order of spins or orbitals brings, so the crystal may be unstable against one.", "The values with spin–orbit coupling rest on a further run, with no atom moved and the spins started along c. All the others leave it out.", "The hull is built from a list of measured and predicted phases of these elements, in the same method. Most of those were relaxed by a learned potential and then loosely by DFT, which in a few left the potential's cell as it was.", "In our tests the cohesive energies of 22 transition metals missed by 0.4 eV per atom on average, and a compound carries its elements' errors in proportion.", "The states at the Fermi level are averaged over about 0.1 eV.", "A label such as Ti1 counts that element's sites, in the structure's order.", "The formation energy is relative to ω-Ti (lower in r²SCAN than its usual form), bcc V and fcc Ir.", "Our list of phases has no other structure of this formula, so none was compared.", "r²SCAN can give a metal moments that are too large, or that the real one lacks, and can choose the wrong order."], "caution": "Some of these results are doubtful; see the notes after them.", "structure": {"cell": {"a": 4.013, "b": 17.713, "c": 7.839}, "sites": [["Ti", "2e", 0.25, 0, 0.1004], ["Ti", "2e", 0.25, 0, 0.6494], ["V", "4k", 0.25, 0.1998, 0.5973], ["V", "4k", 0.25, 0.2006, 0.1553], ["V", "4k", 0.25, 0.3971, 0.1089], ["V", "4k", 0.25, 0.4015, 0.6385], ["Ir", "2f", 0.25, 0.5, 0.3751], ["Ir", "2f", 0.25, 0.5, 0.876], ["Ir", "4k", 0.25, 0.0936, 0.3748], ["Ir", "4k", 0.25, 0.1141, 0.8762], ["Ir", "4k", 0.25, 0.2896, 0.8758], ["Ir", "4k", 0.25, 0.307, 0.3753]], "relaxed_in": "r²SCAN", "before_relaxation": {"source": "a calculated one from the Alexandria database", "space_group": "P4/mmm", "cell": {"a": 2.782, "c": 18.297}, "sites": [["Ti", "1a", 0, 0, 0], ["V", "2g", 0, 0, 0.2015], ["V", "2g", 0, 0, 0.4004], ["Ir", "1d", 0.5, 0.5, 0.5], ["Ir", "2h", 0.5, 0.5, 0.1042], ["Ir", "2h", 0.5, 0.5, 0.3008]]}}, "values": {"formation_energy_eV_per_atom": -0.631, "energy_above_hull_meV_per_atom": 50, "cohesive_energy_eV_per_atom": 6.53, "band_gap_eV": 0.0, "states_at_fermi_level_per_eV_per_atom": 0.52, "unenhanced_sommerfeld_coefficient_mJ_per_K2_per_mol_of_atoms": 1.23, "density_g_per_cm3": 14.46, "volume_Å3_per_atom": 13.93, "magnetic_order": "ferrimagnetic", "kind_of_order_is_decided_in_this_method": false, "net_moment_μB_per_formula_unit": 0.72, "formation_energy_with_spin_orbit_eV_per_atom": -0.629, "band_gap_with_spin_orbit_eV": 0.0, "states_at_fermi_level_with_spin_orbit_per_eV_per_atom": 0.53, "dimensions_of_bonding": 3, "is_polar": false, "nearest_neighbours_Å": {"V–V": 2.52, "V–Ir": 2.54, "Ti–Ti": 2.55, "Ti–Ir": 2.61}, "neighbours": {"Ti1": "4 Ti (2 at 2.55 and 2 at 2.81 Å) and 8 Ir (2 at 2.68, 2 at 2.72 and 4 at 2.85 Å) [cuboctahedron]", "Ti2": "8 Ir (4 at 2.61, 2 at 2.69 and 2 at 2.72 Å) and 4 Ti (2 at 2.81 and 2 at 3.08 Å)", "V1": "4 V (2 at 2.52 and 2 at 2.79 Å) and 8 Ir at 2.56 to 2.77 Å [cuboctahedron]", "V2": "8 Ir at 2.54 to 2.70 Å and 4 V (2 at 2.79 and 2 at 3.16 Å)", "V3": "8 Ir at 2.58 to 2.77 Å and 4 V (2 at 2.63 and 2 at 2.82 Å) [cuboctahedron]", "V4": "8 Ir at 2.55 to 2.72 Å and 4 V (2 at 2.82 and 2 at 2.96 Å) [cuboctahedron]", "Ir1": "8 V (4 at 2.66, 2 at 2.70 and 2 at 2.77 Å) and 4 Ir (2 at 2.80 and 2 at 2.81 Å) [cuboctahedron]", "Ir2 and Ir6": "8 V at 2.55 to 2.77 Å and 4 Ir at 2.79 to 2.83 Å [cuboctahedron]", "Ir3": "4 V (2 at 2.56 and 2 at 2.76 Å), 4 Ti (2 at 2.61 and 2 at 2.72 Å) and 4 Ir (2 at 2.81 and 2 at 2.83 Å) [cuboctahedron]", "Ir4": "4 V (2 at 2.54, 1 at 2.66 and 1 at 2.67 Å), 4 Ti (1 at 2.68, 1 at 2.69 and 2 at 2.85 Å) and 5 Ir (2 at 2.79, 2 at 2.83 and 1 at 3.11 Å)", "Ir5": "8 V at 2.56 to 2.77 Å and 5 Ir (2 at 2.80, 2 at 2.83 and 1 at 3.11 Å)"}, "shortest_distances_of_other_pairs_Å": {"Ti–V": 3.56}, "lowest_mixture_of_other_formulas": [{"formula": "VIr", "space_group": "Cmmm", "share_of_atoms": 0.76, "formation_energy_eV_per_atom": -0.605, "structure_is_from": "the Materials Project"}, {"formula": "Ti5VIr6", "space_group": "Immm", "share_of_atoms": 0.24, "formation_energy_eV_per_atom": -0.92, "structure_is_from": "Alexandria"}], "energy_above_that_mixture_meV_per_atom": 50}, "notes_on_the_results": {"notes": ["The crystal's relaxation began in space group P4/mmm with 10 atoms in the primitive cell, and didn't keep that symmetry.", "The magnetic order is undecided, since the lowest states are too close to rank with confidence.", "Against the structure on which the magnetic orders were first compared, the lowest one's relaxation strains the crystal by up to 1.8% and shifts atoms by up to 0.24 Å."]}, "run_times": {"relaxation_and_ground_state": ["The learned potential PET-OMat, first guess at the structure, which DFT may not use (10 atoms): 9 s on 4 vCPUs (AMD EPYC).", "r²SCAN single point, 15 runs (10 atoms): from 10 s (242 k-points, light settings) to 29 s (242 k-points, spin-polarised, light settings) on 4 vCPUs (AMD EPYC), summing to 5.5 min.", "r²SCAN single point, 13 runs (spin-polarised): from 8 s (20 atoms, 162 k-points, light settings) to 57 s (20 atoms, 400 k-points) on 16 vCPUs (AMD EPYC), summing to 5.2 min.", "r²SCAN relaxation, 7 runs (spin-polarised): from 15 s (10 atoms, 256 k-points, 5 steps) to 9.7 min (40 atoms, 200 k-points, 15 steps) on 16 vCPUs (AMD EPYC), summing to 14 min.", "r²SCAN single point, 8 runs (20 atoms, spin-polarised, light settings): from 5.2 min to 7.5 min (both of those: 128 k-points) on 4 vCPUs (AMD EPYC), summing to 49 min.", "r²SCAN single point, 6 runs (spin-polarised, light settings): from 65 s (20 atoms, 128 k-points) to 7.2 min (20 atoms, 162 k-points) on 16 vCPUs (AMD EPYC), summing to 17 min.", "r²SCAN single point with band energies (40 atoms, 200 k-points, bands at 110 k-points, spin-polarised): 3.9 min on 16 vCPUs (AMD EPYC).", "r²SCAN single point with density of states (40 atoms, 32 k-points, 256-point k-mesh for the density of states, spin-polarised): 1.7 min on 16 vCPUs (AMD EPYC).", "r²SCAN+SOC single point with density of states (40 atoms, 32 k-points, 256-point k-mesh for the density of states): 6.0 min on 16 vCPUs (AMD EPYC).", "Together these used 16 vCPU-hours."]}}